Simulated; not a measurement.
{"formula": "NbS2Br2", "space_group": "P-1", "property": "lattice thermal conductivity", "of": {"temperature_K": 300}, "method": {"name": "the phonons' Boltzmann equation with three-phonon, four-phonon and isotope scattering, and wave-like tunnelling between branches, on forces from r²SCAN+rVV10", "program": "The DFT code, phono3py 4.13 and FourPhonon 1.3, with our own scripts for the force constants", "known_error": "In our test of r²SCAN+rVV10 near 300 K on 14 crystals of layers or chains, and none of molecules, it was typically a factor of 1.4 from the measured value, and mostly too high."}, "notes": ["The crystal is taken as perfectly ordered, and any mixing of its elements on one kind of site, as in a solid solution, would usually lower the conductivity, and greatly if their masses differ widely.", "The conductivity is a mean over directions, for the perfect lattice as it is at 0 K, whether or not that survives to this temperature.", "The force constants were fitted to the forces in 142 randomly displaced supercells, with Born charges found by perturbation theory with r²SCAN.", "Across weak bonds the value is the least sure: in three layered crystals, other random supercells moved it by 11 to 24%, and the ratio of the best direction to the worst by up to 37%.", "The strongest bonds set the cubic forces' share, which says little of a loosely held atom.", "The carriers' medians are weighted by the heat that each mode carries, and that of the free path needn't be the product of the other two. These medians follow whichever modes still carry the heat, so more scattering can raise them.", "The carriers' speed along a direction is only its part that way, and the figures that name no direction are of the mean.", "Branches are counted from the lowest at each wavevector.", "The phonons' mesh has 1,089 wavevectors, and a listed mode's share of the heat is that of all its equivalent wavevectors together. The modes nearest Γ also stand for the longer waves that the mesh misses, so their shares, and those of the lowest frequencies, depend on the mesh.", "Tunnelling between branches is in the conductivity, and is left out of the shares of the heat and of the medians.", "The grains' walls are taken to scatter every phonon. The values by axis within one grain include tunnelling.", "An element's sites are numbered in the order in which the structure lists them.", "Wavevectors q are in the reciprocal axes of the conventional cell.", "The remaining notes are on the crystal's structure and ground state.", "The gap in r²SCAN+rVV10 is typically 20 to 30% too narrow, by our tests."], "values": {"conductivity_W_per_m_K": 4.9, "conductivity_by_axis_W_per_m_K": {"a": 7.5, "b": 7.3, "c": 2.0}, "principal_conductivities_W_per_m_K": [0.94, 5.8, 7.9], "isotopically_pure_conductivity_W_per_m_K": 4.9, "conductivity_in_100_nm_grains_W_per_m_K": 3.2, "conductivity_by_axis_within_one_100_nm_grain_W_per_m_K": {"a": 4.8, "b": 4.8, "c": 1.2}, "frequency_below_which_heat_is_carried_in_100_nm_grains_cm-1": {"50%": 50, "90%": 108}, "percent_of_heat_by_the_lowest_three_branches_in_100_nm_grains": 75, "lattice_thermal_diffusivity_mm2_per_s": 3.2, "isochoric_heat_capacity_MJ_per_m3_K": 1.52, "heat_carriers": {"median_free_path_nm": 45, "median_speed_km_per_s": 2.4, "median_lifetime_ps": 16, "percent_of_heat_capacity_that_carries_half_the_heat": 1.8}, "heat_carriers_along_the_best_direction": {"median_speed_km_per_s": 2.2, "median_lifetime_ps": 15, "percent_of_heat_capacity_that_carries_half_the_heat": 1.3}, "heat_carriers_along_the_worst_direction": {"median_speed_km_per_s": 1.2, "median_lifetime_ps": 33, "percent_of_heat_capacity_that_carries_half_the_heat": 0.2}, "frequency_below_which_heat_is_carried_cm-1": {"50%": 44, "90%": 97}, "percent_of_heat_by_frequency_cm-1": {"0 to 20": 11, "20 to 40": 33, "40 to 60": 26, "60 to 80": 15, "80 to 100": 6, "100 to 120": 5, "over 120": 4}, "percent_of_heat_by_branch": {"1": 19, "2": 30, "3": 33, "4": 4, "5": 2, "6": 2, "7 to 30": 10}, "modes_that_carry_the_most_heat": [{"branch": 3, "at": "q = (1/11, 1/11, 0)", "equivalent_wavevectors": 2, "frequency_cm-1": 24, "speed_km_per_s": 4.5, "lifetime_ps": 87, "percent_of_heat": 2.0}, {"branch": 3, "at": "q = (1/11, 1/11, 1/9)", "equivalent_wavevectors": 2, "frequency_cm-1": 25, "speed_km_per_s": 4.3, "lifetime_ps": 73, "percent_of_heat": 1.6}, {"branch": 3, "at": "q = (1/11, 0, 1/9)", "equivalent_wavevectors": 2, "frequency_cm-1": 25, "speed_km_per_s": 4.6, "lifetime_ps": 40, "percent_of_heat": 1.1}, {"branch": 2, "at": "q = (0, 1/11, 0)", "equivalent_wavevectors": 2, "frequency_cm-1": 13, "speed_km_per_s": 2.7, "lifetime_ps": 120, "percent_of_heat": 1.1}, {"branch": 3, "at": "q = (1/11, 0, 0)", "equivalent_wavevectors": 2, "frequency_cm-1": 25, "speed_km_per_s": 4.6, "lifetime_ps": 42, "percent_of_heat": 1.0}, {"branch": 3, "at": "q = (0, 1/11, 0)", "equivalent_wavevectors": 2, "frequency_cm-1": 24, "speed_km_per_s": 4.6, "lifetime_ps": 40, "percent_of_heat": 1.0}, {"branch": 2, "at": "q = (0, 1/11, −1/9)", "equivalent_wavevectors": 2, "frequency_cm-1": 14, "speed_km_per_s": 2.7, "lifetime_ps": 120, "percent_of_heat": 0.9}, {"branch": 2, "at": "q = (1/11, 0, 1/9)", "equivalent_wavevectors": 2, "frequency_cm-1": 14, "speed_km_per_s": 2.6, "lifetime_ps": 110, "percent_of_heat": 0.9}], "heat_capacity_weighted_anharmonic_linewidth_percent_of_frequency": 1.1, "cubic_forces_at_classical_thermal_displacements_percent_of_harmonic": 15, "four_phonon_percent_of_heat_carrying_phonons_scattering": 5, "tunnelling_percent_of_conductivity": 2}, "structure": {"cell": {"a": 6.562, "b": 6.569, "c": 7.264, "alpha": 89.91, "beta": 67.38, "gamma": 60.47}, "sites": [["Nb", "2i", 0.1269, 0.1244, 0.4991], ["S", "2i", 0.1466, 0.9406, 0.1879], ["S", "2i", 0.2009, 0.7604, 0.6344], ["Br", "2i", 0.2446, 0.4179, 0.2647], ["Br", "2i", 0.348, 0.1792, 0.7353]], "relaxed_in": "r²SCAN+rVV10", "starting_structure": "a calculated one from the Materials Project"}, "ground_state": {"method": "r²SCAN+rVV10", "program": "dft", "energy_above_hull_meV_per_atom": 0, "magnetic_order": "none"}, "notes_on_the_results": {"notes": ["The direction of the lowest principal value lies 1° from the normal to a and b.", "The conductivity would be 5% higher without four-phonon scattering, and 4% lower in the relaxation-time approximation.", "Our own correction for the longest sound waves, which phono3py's mesh samples poorly, gives 8% of the conductivity.", "By the fitted force constants, the lowest optical mode at Γ is 72 cm⁻¹, with 83% of its kinetic energy on Br (50% on Br1 and 32% on Br2) and 17% on S; and the lowest mode of the waves that double the cell, at q = (0, 0, 1/2), is 19 cm⁻¹, moving the atoms mostly along b, with 50% of its kinetic energy on Br (26% on Br1 and 23% on Br2), 30% on Nb and 20% on S (10% on S2). Under 40 cm⁻¹ the fit can be off by tens of cm⁻¹, and can hide a weak instability. A mode can be low because its atoms are heavy, so these shares needn't show which atom is held most loosely.", "A separate calculation of its harmonic spectrum, by frozen waves, found no imaginary mode at its own wavevectors."]}, "run_times": {"this_property": ["Drawing of randomly displaced supercells: 1 s on 4 vCPUs (AMD EPYC).", "r²SCAN+rVV10 single point, 146 runs: from 5 s (30 atoms, 9 k-points) to 16 s (50 atoms, 2×2×2 k-mesh) on 16 vCPUs (AMD EPYC), summing to 24 min.", "r²SCAN DFPT permittivity and Born charges with their ground state (10 atoms, 4×4×4 k-mesh, further k-points of its own for the field's response): 17 s on 16 vCPUs (AMD EPYC).", "phono3py and FourPhonon, phonon Boltzmann transport with three-phonon scattering and randomly sampled four-phonon processes, after a fit of force constants to given forces (10 atoms, 1,089 three-phonon q-points): 12 min on 16 vCPUs (Intel Xeon).", "Together these used 9.7 vCPU-hours."]}}